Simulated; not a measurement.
{"film": "silicon-rich hydrogenated amorphous silicon nitride (SiN:H) with 13% H", "guest": "Pd", "charge": "0", "method": "Plane-wave PAW DFT in our DFT code, at Γ, in fixed periodic cells with one added atom of the guest. Many starts were proposed by a learned potential, and r²SCAN found every structure here, with a cutoff of 330 eV, coarse grids and a held total spin. Energies are single points at those structures, with a free spin and the program's search for lower electronic states, in r²SCAN, r²SCAN+rVV10 and PBEsol at 570 eV, and in HSE06 and DD-PBE0 at 510 eV. (The cutoffs are smooth, and the program's warnings quote their upper ends, 10% higher.) Another method may prefer another site, spin or path than r²SCAN's. DD-PBE0 is PBE0 with 1/ε∞ of exact exchange, here 0.25. A full shell with a wide gap was tested for a magnetic state only in r²SCAN. There is no spin–orbit coupling, and no thermal or zero-point term. A cell's highest filled and lowest empty Kohn–Sham levels are given where they lie at the guest, shifted for its images, which can put them outside the gap.", "cells": "The film is modelled by 5 periodic cells, with no surface, which were chosen from 12 for a low energy and a wide gap. Each was built from chosen groups, with no dangling bond, by Wooten, Winer and Weaire's bond switching on our own rough springs, at a chosen 2.6 g/cm³, so its chemistry is assumed, and a deposited film has more defects. The learned potential PET-MAD-S 1.6 then relaxed each, with or without a brief anneal, and kept whichever of 50 or more local disturbances lowered it, and r²SCAN+rVV10 relaxed it to zero stress. This record uses 2 of them.", "check_against_measurements": "This film and charge haven't been checked. In the method's main check, which it missed, singly charged ions' barriers in SiO₂ and As₂Se₃ were about a quarter too low. Six looser comparisons were from 56% too low to 31% too high, and four disputed or doubtful measurements were missed by factors of 2 to 9.", "known_errors": "Cells' barriers scatter by a median 21% of their mean. A missed chain leaves a barrier too high, and a missed site too low. Searched twice as hard from another seed, 11 barriers under 2.8 eV moved by a mean of 7% (37% at worst). Higher ones are usually too high: 11 moved by a mean of 12% (39% at worst), mostly downwards. The RPA, at r²SCAN's structures, differed from 113 full shells' barriers by a mean of 4%, and VASP's r²SCAN from 14 barriers by 1%. In cells four times as large, 9 barriers at charge +1 moved by a mean of 1.4%, and 3 other saddles weren't found again. Real films have rarer and deeper traps, and other defects, than a few small cells do.", "film_alone": {"atoms_in_a_cell": {"Si": 52, "N": 56, "H": 16}, "density_g_per_cm3": 2.63, "r²SCAN_permittivity_at_Γ_as_a_median_of_three_cells": {"static": 7.06, "optical": 4.07}, "gap_at_Γ_eV": {"r²SCAN": 2.62, "r²SCAN+rVV10": 2.59, "PBEsol": 2.21, "HSE06": 3.29, "DD-PBE0": 4.03}, "flaws_summed_over_these_cells": {"Si with 3 bonds": 2}}, "definitions": "A cell's barrier is the highest top on the lowest chain of hops found that takes the guest from its lowest site to a site at least 10 Å away, and counts from the lowest site. The search, in r²SCAN, pulled the guest from the low sites in many directions, ran elastic bands between some of them, converged the saddles that mattered, and relaxed to both sides of each. The other methods were run only at the first site and r²SCAN's one or two highest tops, so they can miss their own highest. It's that atom's own barrier, with no field and no other defect. The charge is the whole cell's, and the barrier has no correction for its images. The film's strain energy is that of its atoms as they stand, with the guest taken away, over the untouched film. Its lasting change compares the last site with the first, each emptied and relaxed. Two of the film's atoms count as bonded up to 0.33 Å over their covalent radii's sum, unless both are Si, Ge, B or P and they share two or more N, O or C neighbours. A bond is listed as broken or made only if their distance also changes by over 0.5 Å, and a metal's contacts with metals, Si or Ge aren't listed.", "this_charge's_mean_energy_over_the_stablest_at_mid-gap_eV": {"r²SCAN": 0.0, "HSE06": 0.0}, "mean_barrier_eV": {"r²SCAN": 2.22, "r²SCAN+rVV10": 2.21, "PBEsol": 1.92, "HSE06": 2.11, "DD-PBE0": 2.11}, "methods_spread_percent_of_r²SCAN's": 14, "methods_agree_on_the_cells'_order": true, "rates": {"about": "log₁₀ of the rate a second of such a move, from each method's mean barrier, with an assumed prefactor of 10¹³ a second, no field, and the film and the charge unchanged. An error of 0.2 eV is 1.5 powers of ten at 400 °C.", "100 °C": {"r²SCAN": -17.0, "r²SCAN+rVV10": -16.8, "PBEsol": -12.9, "HSE06": -15.5, "DD-PBE0": -15.5, "r²SCAN's_slowest_and_fastest_cells": [-21.7, -12.4]}, "400 °C": {"r²SCAN": -3.6, "r²SCAN+rVV10": -3.5, "PBEsol": -1.4, "HSE06": -2.8, "DD-PBE0": -2.8, "r²SCAN's_slowest_and_fastest_cells": [-6.2, -1.1]}}, "by_cell": {"cell 1": {"search": "164 pulls and 6 bands met 73 sites and 24 converged saddles, in 7,423 force calls, of which the last 3,740 gained little or nothing.", "barrier_eV": {"r²SCAN": 1.88, "r²SCAN+rVV10": 1.86, "PBEsol": 1.82, "HSE06": 1.83, "DD-PBE0": 1.82}, "r²SCAN": {"lowest_site": {"film's_bonds_changed": "none", "neighbours_Å": "Si 2.22, Si 2.29, N 2.38", "cell's_moment_μB": 0, "film's_strain_energy_eV": 1.14, "atoms_within_3.6_Å_of_the_guest_xyz": "Si 0.34 0.96 1.97; Si 0.55 -1.84 1.26; N -0.76 2.07 -0.90; H 0.04 -2.81 0.25; Si 0.63 2.92 -0.21; N -2.95 0.69 0.26; N 0.35 2.70 1.49; N -1.16 0.50 2.84; Si -2.61 -0.01 1.90; Si -2.34 2.28 -0.11; N 2.07 2.29 -1.10; N -2.52 -1.69 1.51; N 2.26 -2.13 1.45; N 1.83 0.88 2.88"}, "highest_top": {"distance_from_the_lowest_site_Å": 9.4, "film's_bonds_changed_since_then": "none", "neighbours_Å": "H 1.71, N 2.35, Si 2.37, N 2.42", "cell's_moment_μB": 0, "highest_filled_level": {"over_the_film's_valence_edge_eV": 0.25, "share_on_the_guest": 0.62}, "film's_strain_energy_eV": 0.75, "atoms_within_3.6_Å_of_the_guest_xyz": "H -1.30 -0.25 -1.09; N 1.07 -0.13 2.09; Si 0.89 2.17 -0.28; N 2.23 0.85 -0.39; Si 2.52 -0.16 1.02; N -0.86 2.57 -0.50; Si 0.86 1.54 2.57; Si -1.87 -0.20 -2.49; H -1.12 2.95 0.41; N 1.01 2.76 1.39"}, "hops": [{"top_eV": 1.81, "neighbours_at_the_top_Å": "H 2.12, N 2.17, Si 2.41", "next_site_eV": 1.43, "neighbours_there_Å": "H 1.55, Si 2.24, N 2.40", "guest_moves_Å": 3.2, "film's_largest_move_Å": 1.2, "lesser_sites_passed": 1}, {"top_eV": 1.76, "neighbours_at_the_top_Å": "H 1.55, Si 2.26", "next_site_eV": 1.29, "neighbours_there_Å": "H 1.56, Si 2.21, N 2.21, H 2.25", "guest_moves_Å": 1.2, "film's_largest_move_Å": 1.4}, {"top_eV": 1.72, "neighbours_at_the_top_Å": "H 1.54, H 1.96, Si 2.26", "next_site_eV": 1.21, "neighbours_there_Å": "H 1.56, N 2.17, Si 2.20", "guest_moves_Å": 0.6, "film's_largest_move_Å": 2.1}, {"top_eV": 1.5, "neighbours_at_the_top_Å": "H 1.65, H 1.93, N 2.28", "next_site_eV": 1.06, "neighbours_there_Å": "H 1.56, H 1.82, Si 2.29, N 2.53", "guest_moves_Å": 1.6, "film's_largest_move_Å": 1.6}, {"top_eV": 1.54, "neighbours_at_the_top_Å": "H 1.56, Si 2.24", "next_site_eV": 1.1, "neighbours_there_Å": "H 1.56, Si 2.23, N 2.28", "guest_moves_Å": 1.5, "film's_largest_move_Å": 1.2}, {"top_eV": 1.88, "neighbours_at_the_top_Å": "H 1.71, N 2.35, Si 2.37, N 2.42", "next_site_eV": 0.92, "neighbours_there_Å": "H 1.65, N 2.08, Si 2.30", "guest_moves_Å": 4.8, "film's_largest_move_Å": 2.6, "lesser_sites_passed": 3}], "film's_bonds_changed_at_the_end": "none", "lasting_change_in_the_film_eV": 0.0}}, "cell 2": {"search": "125 pulls and 24 bands met 50 sites and 6 converged saddles, in 5,618 force calls, of which the last 3,759 gained little or nothing.", "barrier_eV": {"r²SCAN": 2.57, "r²SCAN+rVV10": 2.55, "PBEsol": 2.02, "HSE06": 2.39, "DD-PBE0": 2.4}, "r²SCAN": {"lowest_site": {"film's_bonds_changed": {"broken": {"Si–N": 2, "Si–Si": 1}, "made": {"Si–Si": 1, "Si–N": 1}}, "neighbours_Å": "N 2.09, Si 2.14, Si 2.32", "cell's_moment_μB": 0, "lowest_empty_level": {"over_the_film's_valence_edge_eV": 2.24, "share_on_the_guest": 0.19}, "film's_strain_energy_eV": 2.27, "atoms_within_3.6_Å_of_the_guest_xyz": "N 1.93 0.47 -0.66; Si -0.98 -0.10 -1.90; Si -1.87 -1.21 0.65; N 1.36 0.08 2.39; N -0.85 -1.96 1.92; Si 2.66 -1.02 -0.88; Si -0.12 -0.75 2.92; N 2.53 -1.79 0.62; Si 2.05 1.88 -1.52; N -0.93 3.05 -0.64; N -0.76 -1.52 -2.79; H -3.03 1.45 -0.38; N -1.15 0.61 3.20; N -2.22 0.87 -2.50; Si 2.83 -0.77 1.91; N -3.18 -0.33 1.47; N 0.84 2.12 -2.74"}, "highest_top": {"distance_from_the_lowest_site_Å": 2.0, "film's_bonds_changed_since_then": {"made": {"Si–N": 1}}, "neighbours_Å": "N 2.14, N 2.22, N 2.30, Si 2.34, Si 2.63", "cell's_moment_μB": 0, "highest_filled_level": {"over_the_film's_valence_edge_eV": 0.35, "share_on_the_guest": 0.47}, "film's_strain_energy_eV": 0.97, "atoms_within_3.6_Å_of_the_guest_xyz": "N -1.34 0.04 1.67; N 2.19 0.25 0.28; N -0.40 -1.79 -1.40; Si -2.23 0.69 0.19; Si -0.93 1.67 -1.80; Si 2.19 0.90 -1.32; H 2.65 -0.65 0.32; N 0.99 2.17 -1.51; Si 0.22 -0.82 -2.73; Si -0.40 1.20 2.57; N 1.81 -0.43 -2.31; N -2.94 -0.75 -0.58; N -0.95 0.39 -2.99; N 1.14 2.03 2.18; Si -1.94 -1.58 2.00; Si -2.13 -1.89 -1.57; Si 2.57 1.20 1.66"}, "hops": [{"top_eV": 2.57, "neighbours_at_the_top_Å": "N 2.14, N 2.22, N 2.30, Si 2.34, Si 2.63", "next_site_eV": 2.03, "neighbours_there_Å": "N 2.09, N 2.30, Si 2.37, N 2.43", "guest_moves_Å": 3.2, "film's_largest_move_Å": 0.9, "lesser_sites_passed": 1}, {"top_eV": 2.18, "neighbours_at_the_top_Å": "N 2.34, Si 2.35, Si 2.61", "next_site_eV": 1.32, "neighbours_there_Å": "H 1.60, N 2.21", "guest_moves_Å": 3.5, "film's_largest_move_Å": 1.6}, {"top_eV": 2.31, "neighbours_at_the_top_Å": "H 1.59, H 1.81, H 2.21", "next_site_eV": 1.14, "neighbours_there_Å": "H 1.62, H 1.71", "guest_moves_Å": 2.1, "film's_largest_move_Å": 1.1}, {"top_eV": 1.52, "neighbours_at_the_top_Å": "H 1.70, H 1.76, Si 2.59, N 2.67, Si 2.85", "next_site_eV": 0.5, "neighbours_there_Å": "H 1.96, Si 2.23, Si 2.26, N 2.64, Si 2.90", "guest_moves_Å": 2.2, "film's_largest_move_Å": 1.2}, {"top_eV": 1.85, "top_is": "the highest point of a pull or a band, as no saddle converged", "neighbours_at_the_top_Å": "N 2.01, Si 2.22, H 2.23, Si 2.29, Si 2.32", "next_site_eV": 0.74, "neighbours_there_Å": "N 2.11, Si 2.21, Si 2.28, Si 2.28, Si 2.91", "guest_moves_Å": 1.2, "film's_largest_move_Å": 1.1}, {"top_eV": 1.61, "neighbours_at_the_top_Å": "N 2.19, Si 2.20, Si 2.29, N 2.34, Si 2.35", "next_site_eV": 0.85, "neighbours_there_Å": "H 1.91, Si 2.30, Si 2.35, Si 2.37", "guest_moves_Å": 2.5, "film's_largest_move_Å": 1.0}], "film's_bonds_changed_at_the_end": {"broken": {"Si–Si": 1, "Si–N": 1}, "made": {"Si–N": 1}}, "lasting_change_in_the_film_eV": 0.0}}}, "doubts": ["Some of these results are doubtful; see the notes after them."], "notes_on_the_results": {"doubts": ["At the lowest site in cell 2, the guest binds to or undoes a flaw of the cell's own (Si with 3 bonds), which may hold some of the charge, and may be rarer in a real film."]}, "run_times": ["further relaxations at one charge, in r²SCAN at the searches' cutoff, in our DFT code, 2 runs (125 atoms): 82 to 90 s each on one H100.", "a stretch of the search for hops, in r²SCAN at the searches' cutoff, in our DFT code, 2 runs (125 atoms): 785 to 850 s each on one H100.", "single points in r²SCAN, with the search for lower states, in our DFT code, 8 runs (124 to 125 atoms): 42 to 698 s each on 8 vCPUs (AMD EPYC 9755).", "single points in r²SCAN, then r²SCAN+rVV10, then PBEsol, with the search for lower states, in our DFT code, 5 runs (125 atoms): 140 to 228 s each on 8 vCPUs (AMD EPYC 9755).", "single points in HSE06, then DD-PBE0, with the search for lower states, in our DFT code, 5 runs (125 atoms): 26 to 33 s each on one H100.", "relaxations of the film with the guest taken out, in r²SCAN at the searches' cutoff, in our DFT code, 2 runs (124 atoms): 202 to 295 s each on 4 vCPUs (AMD EPYC 9755).", "bands that could complete a lower chain, in r²SCAN at the searches' cutoff, in our DFT code (125 atoms): 35 s on one H100."]}